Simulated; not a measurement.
{"property": "core-level binding energies and their shifts (XPS)", "surface": "bare NiAl(110)", "species": "Mo(CO)6 (hexacarbonylmolybdenum), after a reaction on the surface. It is split into C5MoO5 (bonded to the surface's Al and Ni) and CO (bonded to the surface's Ni). Within the adsorbate 1 Mo–C bond opened.", "structure_from": "r²SCAN+rVV10 in our DFT code relaxed it, after a search with a learned potential. That search was for the whole adsorbate and met this product on the way, so other products may lie lower, and the barrier to it wasn't calculated. In that functional it lies at -1.97 eV from the clean slab and the free adsorbate.", "series": ["Core levels of the products of the adsorption of the metal carbonyls on bare NiAl(110), changing the metal", "Core levels of the products of the adsorption of compounds of Mo on bare NiAl(110), changing the ligands", "Core levels of the products of the adsorption of Mo(CO)6 on bare silicides and aluminides, changing the compound"], "slab": "The slab was cut from the bulk crystal, with 4 atomic layers. The lowest 2 are held at the bulk's places. Here its cell has 32 Ni, 32 Al, Mo, 6 C and 6 O in all, on 0.92 nm², which makes 1.08 of the added species per nm².", "definition": "A binding energy is the energy that takes one electron out of that atom's core shell, with the other electrons relaxed and the nuclei held, as in the main line of an X-ray photoelectron spectrum (XPS). It counts from the Fermi level. For a shift from a gas, the clean face's work function is added. A shift is this line less the other, so that a positive one is a higher binding energy. Its initial-state part is the change in the depth of the shell's Kohn–Sham level without a hole, and its final-state part is the rest, which is negative where the hole is better screened. Satellites, multiplets and vibrations are left out.", "method": "Plane-wave PAW DFT in VASP 6.6.1, in r²SCAN, RPBE and PBEsol, all on that one structure, with a cutoff of 450 eV, real-space projectors, Gaussian smearing of 0.15 eV, a Γ-centred 3×3 mesh, and the Coulomb kernel cut off across the vacuum. The PAW files are Ni, Al_GW, Mo_sv, C and O. Each energy is the difference of two self-consistent total energies, with and without the hole (ΔSCF). The hole is spherical and has no spin, and the rest of the core is frozen. The runs have no spin. The electron goes to the Fermi level. Our own classical correction, for a charge and its mirror image with the calculated dipole, takes out the repulsion of the hole's periodic images. Charges are Bader's, from critic2, and count the hole's own. They're only a rough guide to a shift, since a hole makes its atom's basin swell, and the border between two atoms of one element moves easily. So a species' gain of Bader electrons overstates what the hole draws from the slab, most of all where its atom is bonded to the surface. A bond here is a distance within about 0.4 Å of the sum of two covalent radii.", "scale": "The calculation gives only differences, so each functional is made to match one measured line of each element, which no shift depends on: Mo 3d5/2 at 227.9 eV from the Fermi level in molybdenum (as given by the X-Ray Data Booklet); C 1s at 290.84 eV in CH4 gas (as given by Wang and Chong, 2025); O 1s at 539.9 eV in H2O gas (as given by Ozaki et al., 2016); Ni 2p3/2 at 852.8 eV from the Fermi level in NiAl (as given by Hsu et al., 1988); Al 2p3/2 at 72.7 eV from the Fermi level in aluminium (as given by Preobrajenski et al., 2021).", "known_errors": "Our lab check was on faces of metals, clean and with atoms or small molecules. r²SCAN missed 19 measured shifts of the substrate's own top atoms by 0.07 eV on average, or 20% of their mean size (RPBE by 0.06 eV and PBEsol by 0.06 eV), and by 0.1 at most, and had the right sign in 15 of the 15 of 0.2 eV or more. It missed 34 binding energies by 0.20 eV on average, or 0.05% (RPBE by 0.26 eV and PBEsol by 0.27 eV), and by 0.7 at most. In a change of those from one species or surface to another it missed by 0.29 eV, or 23% of the changes' mean size. That met our own marks. It had no case like this one, with such a species on this sort of substrate, so these values' errors may be larger. A transition metal's own line in a compound is less sure: r²SCAN missed 6 measured shifts of Ti, Cr, Fe and Co between gases by 0.45 eV on average, or 18% (HSE06 by 0.30 eV). The scale of Mo and Al is set in a metallic crystal, and carries over to other materials less well. On such scales r²SCAN's binding energies of gases were off from measurements by -0.1 to +0.1 eV for Sn, -1.2 to -0.3 eV for Ti, -1.1 to -0.3 eV for Cr, +0.3 to +0.4 eV for Fe and +0.2 to +0.9 eV for Co (at most 0.3%), and no other element was tested. A distance between such a line and another element's has that error too, and shifts between like compounds should be surer. On the molecules by which we chose the PAW files, r²SCAN's shifts differed on average from those of all-electron PySCF, whose whole core relaxes, by 0.17 eV for Mo (3%; 4 molecules; 0.04 eV in the final-state part alone), 0.05 eV for C (1%; 10 molecules; 0.03 eV in the final-state part alone), 0.03 eV for O (2%; 8 molecules; 0.05 eV in the final-state part alone), 0.08 eV for Ni (8%; 3 molecules; 0.23 eV in the final-state part alone) and 0.15 eV for Al (6%; 6 molecules; 0.09 eV in the final-state part alone). In tests on Al, Cu or Ru, a line moved by 0.02 eV on average and 0.07 at most with the holes twice as far apart, at the same coverage (6 holes, in PBEsol); by 0.01 eV on average and 0.02 at most with a finer k-mesh (6 holes, in PBEsol); by 0.04 eV on average and 0.14 at most with a cutoff of 600 eV and exact projectors (6 holes, in r²SCAN). At the top of a tall species the holes' distance moved one by 0.11 eV. No thicker slab of a metal was tested. No shift of a surface species from a free molecule was checked against measurements, and such a one also has the error of the face's vacuum level. The lines are for this coverage, and include the field of the species in the other cells. In three PBEsol tests outside metals, a quarter of the coverage moved a line by 0.14 to 0.37 eV, or 14 to 27% of the species' change to the vacuum level. A line also depends on its structure: bonds 0.02 Å shorter moved one molecule's Hf 4f by 0.22 eV.", "substrate": {"about": "Its own lines are of a hole in a supercell of 128 atoms of the bulk crystal, at the slab's calculated lattice. The scales' crystals have lattices of their own, so even a pure metal's line can differ a little from the one that sets its scale.", "binding_energy_eV": {"Ni 2p3/2": {"r²SCAN": 852.87, "RPBE": 852.87, "PBEsol": 852.87}, "Al 2p3/2": {"r²SCAN": 72.42, "RPBE": 72.48, "PBEsol": 72.46}}, "clean_face's_work_function_eV": {"r²SCAN": 4.83, "RPBE": 4.62, "PBEsol": 4.81}, "work_function_with_the_species_in_r²SCAN_eV": 5.17}, "lines": [{"line": "Mo 3d5/2", "atom": "Mo1", "which_is": "Mo in C5MoO5, bonded to 5 C, and to 2 Ni and 2 Al of the surface", "atoms_like_it_with_itself": 1, "bond_lengths_ang": {"C": [1.99, 2.05, 2.05, 2.05, 2.06], "surface Ni": [2.88, 2.9], "surface Al": [3.04, 3.05]}, "height_over_the_clean_face's_outermost_heavy_atom_ang": 2.4, "binding_energy_eV": {"r²SCAN": 228.25, "RPBE": 228.25, "PBEsol": 228.2}, "shifts": [{"from": "free Mo(CO)6's Mo bonded to 6 C", "eV": {"r²SCAN": -1.77, "RPBE": -1.85, "PBEsol": -1.78}, "initial-state_part_in_r²SCAN_eV": 0.41, "final-state_part_in_r²SCAN_eV": -2.18}], "in_r²SCAN": {"bader_charge_without_and_with_the_hole_e": [1.2, 0.86], "species'_gain_of_bader_electrons_with_the_hole": 0.84, "correction_for_the_hole's_images_already_included_eV": -0.03}}, {"line": "C 1s", "atom": "C2", "which_is": "C in CO, bonded to O, and to Ni of the surface", "atoms_like_it_with_itself": 1, "bond_lengths_ang": {"O": [1.15], "surface Ni": [1.75]}, "height_over_the_clean_face's_outermost_heavy_atom_ang": 1.8, "binding_energy_eV": {"r²SCAN": 286.15, "RPBE": 285.97, "PBEsol": 286.19}, "shifts": [{"from": "free Mo(CO)6's C bonded to O and Mo", "eV": {"r²SCAN": -2.42, "RPBE": -2.47, "PBEsol": -2.4}, "initial-state_part_in_r²SCAN_eV": 0.23, "final-state_part_in_r²SCAN_eV": -2.65}], "in_r²SCAN": {"bader_charge_without_and_with_the_hole_e": [0.88, 0.2], "species'_gain_of_bader_electrons_with_the_hole": 1.11, "correction_for_the_hole's_images_already_included_eV": 0.0}}, {"line": "O 1s", "atom": "O3", "which_is": "O in CO, bonded to C", "atoms_like_it_with_itself": 1, "bond_lengths_ang": {"C": [1.15]}, "height_over_the_clean_face's_outermost_heavy_atom_ang": 2.9, "binding_energy_eV": {"r²SCAN": 532.34, "RPBE": 532.29, "PBEsol": 532.39}, "shifts": [{"from": "free Mo(CO)6's O bonded to C", "eV": {"r²SCAN": -2.62, "RPBE": -2.66, "PBEsol": -2.59}, "initial-state_part_in_r²SCAN_eV": -0.19, "final-state_part_in_r²SCAN_eV": -2.43}], "in_r²SCAN": {"bader_charge_without_and_with_the_hole_e": [-1.13, -0.72], "species'_gain_of_bader_electrons_with_the_hole": 1.03, "correction_for_the_hole's_images_already_included_eV": -0.01}}, {"line": "C 1s", "atom": "C4", "which_is": "C in C5MoO5, bonded to O and Mo", "atoms_like_it_with_itself": 5, "bond_lengths_ang": {"O": [1.15], "Mo": [2.05]}, "height_over_the_clean_face's_outermost_heavy_atom_ang": 2.7, "binding_energy_eV": {"r²SCAN": 286.11, "RPBE": 285.94, "PBEsol": 286.16}, "shifts": [{"from": "free Mo(CO)6's C bonded to O and Mo", "eV": {"r²SCAN": -2.46, "RPBE": -2.5, "PBEsol": -2.43}, "initial-state_part_in_r²SCAN_eV": 0.05, "final-state_part_in_r²SCAN_eV": -2.51}], "in_r²SCAN": {"bader_charge_without_and_with_the_hole_e": [0.77, 0.14], "species'_gain_of_bader_electrons_with_the_hole": 0.88, "range_of_the_like_atoms'_initial-state_shifts_from_this_one_eV": [-0.05, 0.08], "correction_for_the_hole's_images_already_included_eV": -0.01}}, {"line": "O 1s", "atom": "O5", "which_is": "O in C5MoO5, bonded to C", "atoms_like_it_with_itself": 5, "bond_lengths_ang": {"C": [1.15]}, "height_over_the_clean_face's_outermost_heavy_atom_ang": 3.2, "binding_energy_eV": {"r²SCAN": 532.48, "RPBE": 532.41, "PBEsol": 532.5}, "shifts": [{"from": "free Mo(CO)6's O bonded to C", "eV": {"r²SCAN": -2.48, "RPBE": -2.54, "PBEsol": -2.48}, "initial-state_part_in_r²SCAN_eV": -0.22, "final-state_part_in_r²SCAN_eV": -2.26}], "in_r²SCAN": {"bader_charge_without_and_with_the_hole_e": [-1.14, -0.73], "species'_gain_of_bader_electrons_with_the_hole": 0.83, "range_of_the_like_atoms'_initial-state_shifts_from_this_one_eV": [-0.05, 0.12], "correction_for_the_hole's_images_already_included_eV": -0.02}}, {"line": "Ni 2p3/2", "atom": "Ni6", "which_is": "surface Ni bonded to 6 Al and 4 Ni, and to Mo of the species", "atoms_like_it_with_itself": 2, "bond_lengths_ang": {"Al": [2.42, 2.44, 2.47, 2.47, 2.49, 2.5], "Ni": [2.79, 2.83, 2.87, 2.93], "species Mo": [2.9]}, "height_over_the_clean_face's_outermost_heavy_atom_ang": -0.1, "binding_energy_eV": {"r²SCAN": 852.59, "RPBE": 852.58, "PBEsol": 852.58}, "shifts": [{"from": "the substrate's own line", "eV": {"r²SCAN": -0.28, "RPBE": -0.29, "PBEsol": -0.29}, "initial-state_part_in_r²SCAN_eV": -0.27, "final-state_part_in_r²SCAN_eV": -0.01}], "in_r²SCAN": {"bader_charge_without_and_with_the_hole_e": [-1.63, -0.81], "correction_for_the_hole's_images_already_included_eV": 0.0}}, {"line": "Al 2p3/2", "atom": "Al7", "which_is": "surface Al bonded to 6 Ni and 4 Al, and to Mo of the species", "atoms_like_it_with_itself": 2, "bond_lengths_ang": {"Ni": [2.47, 2.48, 2.49, 2.49, 2.58, 2.6], "Al": [2.87, 2.87, 2.94, 2.99], "species Mo": [3.05]}, "height_over_the_clean_face's_outermost_heavy_atom_ang": 0.1, "binding_energy_eV": {"r²SCAN": 72.47, "RPBE": 72.55, "PBEsol": 72.55}, "shifts": [{"from": "the substrate's own line", "eV": {"r²SCAN": 0.05, "RPBE": 0.07, "PBEsol": 0.1}, "initial-state_part_in_r²SCAN_eV": 0.24, "final-state_part_in_r²SCAN_eV": -0.19}], "in_r²SCAN": {"bader_charge_without_and_with_the_hole_e": [1.53, -0.04], "range_of_the_like_atoms'_initial-state_shifts_from_this_one_eV": [0.0, 0.13], "correction_for_the_hole's_images_already_included_eV": 0.0}}, {"line": "Ni 2p3/2", "atom": "Ni8", "which_is": "surface Ni bonded to 6 Al and 4 Ni, and to C of the species", "atoms_like_it_with_itself": 1, "bond_lengths_ang": {"Al": [2.5, 2.51, 2.52, 2.53, 2.54, 2.55], "Ni": [2.86, 2.92, 2.92, 2.92], "species C": [1.75]}, "height_over_the_clean_face's_outermost_heavy_atom_ang": 0.0, "binding_energy_eV": {"r²SCAN": 853.76, "RPBE": 853.7, "PBEsol": 853.68}, "shifts": [{"from": "the substrate's own line", "eV": {"r²SCAN": 0.88, "RPBE": 0.83, "PBEsol": 0.81}, "initial-state_part_in_r²SCAN_eV": 0.95, "final-state_part_in_r²SCAN_eV": -0.07}], "in_r²SCAN": {"bader_charge_without_and_with_the_hole_e": [-1.23, -0.56], "correction_for_the_hole's_images_already_included_eV": 0.0}}], "agreement_of_the_functionals": {"shifts_whose_sign_they_agree_on": 7, "shifts_whose_sign_they_disagree_on": 0, "other_shifts_within_0.1_eV_of_zero_in_one_or_more": 1, "their_mean_span": "0.06 eV, or 4% of the shifts' mean size"}, "clean_face's_top_atoms'_binding_energies_in_r²SCAN_eV": ["Al bonded to 6 Ni and 4 Al, 0.0 Å deep: 72.25", "Ni bonded to 6 Al and 4 Ni, 0.2 Å deep: 852.50", "Al bonded to 8 Ni and 6 Al, 2.1 Å deep: 72.27", "Ni bonded to 8 Al and 6 Ni, 2.1 Å deep: 852.83"], "structure": {"about": "In Å, with z along the outward normal. The atoms with lines are numbered, and the rest of the species and the slab's nearest atoms follow.", "cell_ang": [[11.43, 0.0, 0.0], [-5.715, 8.082, 0.0], [0.0, 0.0, 22.0]], "atoms": ["Mo1 0.00 0.00 0.00", "C2 1.66 4.05 -0.61", "O3 1.80 4.06 0.53", "C4 -0.62 1.92 0.36", "O5 -1.03 2.89 0.81", "Ni6 1.50 0.02 -2.48", "Al7 0.06 -2.00 -2.30", "Ni8 1.48 4.02 -2.34", "C -1.96 -0.54 0.24", "O -3.01 -0.85 0.60", "C 0.02 0.02 1.99", "O 0.02 0.03 3.13", "C 1.97 0.53 0.24", "O 3.01 0.84 0.62", "C 0.52 -1.95 0.38", "O 0.80 -2.96 0.86", "Al 2.89 0.01 -4.46", "Al 0.05 0.01 -4.44", "Ni -1.33 -4.03 -2.59", "Al 2.98 2.01 -2.46", "Al 0.00 1.98 -2.32", "Ni -1.43 -0.02 -2.50", "Ni 1.47 -4.03 -2.57", "Al 2.90 6.06 -2.48", "Al 2.93 -2.03 -2.39", "Al 0.00 6.07 -2.39", "Al 0.05 4.03 -4.44", "Al 2.89 4.04 -4.46", "Ni 1.47 -2.01 -4.46", "Ni -1.36 -2.02 -4.48", "Ni 1.45 2.04 -4.41", "Ni 4.37 0.00 -2.58", "Ni 1.45 6.03 -4.46", "Ni -1.43 4.02 -2.58", "Al 0.06 -4.04 -4.48", "Ni 1.43 8.06 -2.59", "Al 2.85 -6.06 -2.41"]}, "run_times": ["the ground state of a slab in VASP, in PBEsol and then RPBE and then r²SCAN (77 atoms): 1,448 s on 16 vCPUs (AMD EPYC).", "a core hole of a slab in VASP, in PBEsol and then RPBE and then r²SCAN, 8 runs (77 atoms): 1,033 to 1,941 s each on 16 vCPUs (AMD EPYC, Intel Xeon)."]}